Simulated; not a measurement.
{"formula": "In4SnBi", "space_group": "Pmma", "property": "relaxed structure and formation energy", "method": {"name": "r²SCAN", "program": "dft", "known_error": "On alloys and other crystals with few anions or none in our tests, it missed measured formation enthalpies by 0.05 eV per atom and volumes by 1.5% on average. Its competing phases and elements may have used any of our builds. Put on one zero, their energies agreed within 0.13 meV per atom in nine of ten, but about one magnetic run in fifty ended in another state."}, "notes": ["The hull is built from a list of measured and predicted phases of these elements, in the same method. Most of those were relaxed by a learned potential and then loosely by DFT, which in a few left the potential's cell as it was.", "Without spin–orbit coupling, which lowers free atoms of Tl, Pb, Bi and Po, the cohesive energy is too high.", "The states at the Fermi level are averaged over about 0.1 eV.", "A label such as In1 counts that element's sites, in the structure's order.", "The formation energy is relative to tetragonal In, grey Sn and rhombohedral Bi.", "Our list of phases has no other structure of this formula, so none was compared.", "r²SCAN puts grey tin, the reference for Sn, about 0.1 eV per atom too far below white tin, the metal (against the real difference in Mehl et al., arXiv:2010.07168). So a metal's formation energy can be about 0.1 eV too high for each Sn atom, as our fit to measured intermetallics also finds, with a wide scatter. That changes its energy above the hull only where elemental Sn is a competing phase."], "values": {"formation_energy_eV_per_atom": 0.015, "energy_above_hull_meV_per_atom": 53, "cohesive_energy_eV_per_atom": 2.51, "band_gap_eV": 0.0, "states_at_fermi_level_per_eV_per_atom": 0.43, "unenhanced_sommerfeld_coefficient_mJ_per_K2_per_mol_of_atoms": 1.02, "density_g_per_cm3": 7.77, "volume_Å3_per_atom": 28.04, "magnetic_order": "none", "formation_energy_with_spin_orbit_eV_per_atom": 0.013, "band_gap_with_spin_orbit_eV": 0.0, "states_at_fermi_level_with_spin_orbit_per_eV_per_atom": 0.43, "dimensions_of_bonding": 3, "is_polar": false, "nearest_neighbours_Å": {"In–Sn": 3.03, "In–In": 3.04, "In–Bi": 3.05}, "neighbours": {"In1": "3 In (1 at 3.04 and 2 at 3.32 Å), 1 Bi at 3.09 Å and 4 Sn at 3.22 Å", "In2": "5 In (1 at 3.04 and 4 at 3.19 Å) and 3 Bi (1 at 3.05 and 2 at 3.32 Å)", "In3": "1 Sn at 3.03 Å, 5 In at 3.14 to 3.43 Å and 2 Bi at 3.25 Å", "Sn": "6 In (2 at 3.03 and 4 at 3.22 Å) and 2 Sn at 3.32 Å", "Bi": "8 In at 3.05 to 3.32 Å [hexagonal bipyramid]"}, "lowest_mixture_of_other_formulas": [{"formula": "In", "space_group": "Cmce", "share_of_atoms": 0.5, "formation_energy_eV_per_atom": -0.019, "lies_below_the_elements_reference": true, "structure_is_by_analogy": true}, {"formula": "InBi", "space_group": "F-43m", "share_of_atoms": 0.333, "formation_energy_eV_per_atom": -0.087, "structure_is_from": "the Materials Project"}, {"formula": "Sn", "share_of_atoms": 0.167}], "energy_above_that_mixture_meV_per_atom": 53}, "structure": {"cell": {"a": 6.643, "b": 5.513, "c": 9.189}, "sites": [["In", "2e", 0.25, 0, -0.0012], ["In", "2e", 0.25, 0, 0.6674], ["In", "4j", 0.008, 0.5, 0.6706], ["Sn", "2b", 0, 0.5, 0], ["Bi", "2e", 0.25, 0, 0.3355]], "relaxed_in": "r²SCAN", "before_relaxation": {"source": "a calculated one from the Alexandria database", "space_group": "Pmma", "cell": {"a": 6.919, "b": 5.339, "c": 9.423}, "sites": [["In", "2e", 0.25, 0, 0.0242], ["In", "2e", 0.25, 0, 0.6916], ["In", "4j", 0.0081, 0.5, 0.6722], ["Sn", "2b", 0, 0.5, 0], ["Bi", "2e", 0.25, 0, 0.3565]]}}, "notes_on_the_results": {"notes": ["DFT reaches this structure both by itself and after a learned potential has taken the relaxation's first steps. No distortion of lower symmetry was looked for, except any that an order of spins or orbitals brings, so the crystal may be unstable against one.", "The values with spin–orbit coupling rest on a further run, with no atom moved. All the others leave it out. The coupling's change in the states at the Fermi level is only rough, above all near a band's edge, since its tetrahedra aren't corrected for the bands' curvature.", "The InBi in the mixture lies 63 meV per atom below a measured form, which is in space group P4/nmm (COD 9008957).", "No moments survive from a start with parallel spins."]}, "run_times": {"relaxation_and_ground_state": ["The learned potential PET-MAD, first guess at the structure, which DFT may not use (12 atoms): 21 s on 4 vCPUs (Intel Xeon).", "r²SCAN single point, 4 runs (12 atoms): from 7 s (96 k-points, light settings) to 31 s (96 k-points, spin-polarised, light settings) on 4 vCPUs, summing to 61 s.", "r²SCAN single point (12 atoms, 280 k-points): 28 s on 16 vCPUs (Intel Xeon).", "r²SCAN relaxation, 4 runs (12 atoms): from 9 s (54 k-points, 5 steps) to 21 s (280 k-points, 5 steps) on 16 vCPUs (Intel Xeon), summing to 62 s.", "r²SCAN single point with band energies (12 atoms, 120 k-points, bands at 137 k-points): 20 s on 16 vCPUs (Intel Xeon).", "r²SCAN single point with density of states (12 atoms, 64 k-points, 512-point k-mesh for the density of states): 14 s on 16 vCPUs (Intel Xeon).", "r²SCAN+SOC single point with density of states (12 atoms, 64 k-points, 512-point k-mesh for the density of states): 46 s on 16 vCPUs (Intel Xeon).", "Together these used 51 vCPU-minutes."]}}